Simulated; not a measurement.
{"material": "amorphous Al₅₆Lu₃₃Ti₁₁ oxide", "nominal_atomic_percent": {"Al": 21.92, "Lu": 12.92, "O": 60.86, "Ti": 4.31}, "how_its_cells_were_made": "The learned potential PET-MAD-S 1.6 cooled 6 melts of about 100 atoms (starting temperature 3300 to 4200 K) at 72 to 93 K/ps, with its pressure corrected to DFT's, to 45% of their starting temperature, and then to 300 K in a few ps. VASP, in r²SCAN+rVV10 without spin, then relaxed each glass's atoms and volume at 0 K. Springs kept the hot anions from pairing. So fast a quench leaves more disorder than a real glass has, and the composition may really crystallise or unmix.", "cell": "Number 3 of 6. One cell's values scatter about the glass's.", "atoms_in_the_cell": {"Al": 21, "Lu": 13, "O": 61, "Ti": 5}, "structure": {"method": "A learned potential's quench, last relaxed in r²SCAN+rVV10 by our DFT code.", "cubic_cell_side_angstrom": 10.733, "positions_angstrom": {"Al": [[6.6, 9.54, 7.59], [8.35, 10.04, 0.24], [4.8, 3.66, 9.74], [5.08, 0.45, 0.05], [0.63, 6.4, 0.9], [2.9, 4.83, 7.59], [9.54, 10.58, 4.38], [7.71, 1.76, 0.91], [1.33, 0.9, 10.57], [3.75, 1.09, 8.68], [8.34, 6.86, 6.75], [4.33, 8.57, 9.59], [9.12, 7.8, 2.39], [1.61, 7.32, 8.68], [10.25, 1.89, 1.7], [5.57, 0.37, 2.84], [1.15, 9.16, 6.29], [4.19, 0.12, 5.86], [10.56, 9.79, 8.89], [9.24, 4.67, 1.23], [0.14, 2.62, 4.21]], "Lu": [[7.37, 7.2, 10.19], [8.02, 4.24, 8.93], [5.43, 5.16, 4.91], [4.65, 7.74, 2.52], [7.08, 8.84, 4.58], [3.88, 7.76, 6.24], [1.93, 9.01, 1.18], [8.81, 1.36, 8.27], [7.78, 2.43, 4.18], [1.11, 7.0, 3.83], [1.03, 3.73, 9.46], [1.42, 1.4, 6.65], [0.03, 4.51, 6.45]], "O": [[4.22, 1.45, 7.04], [0.28, 2.24, 0.11], [0.12, 10.25, 5.47], [3.28, 4.36, 9.27], [1.83, 1.75, 4.38], [5.92, 6.76, 0.97], [1.71, 0.56, 1.61], [0.57, 8.55, 7.89], [1.87, 5.76, 2.0], [6.81, 0.58, 7.73], [4.31, 0.52, 1.6], [7.74, 7.12, 3.39], [0.63, 3.22, 2.54], [4.78, 1.92, 9.83], [3.88, 8.45, 0.53], [1.36, 7.35, 10.39], [3.31, 7.78, 8.4], [5.96, 9.43, 2.91], [4.34, 0.61, 4.17], [0.19, 7.85, 1.92], [7.88, 0.31, 4.86], [5.24, 7.36, 4.68], [9.14, 0.59, 1.07], [10.73, 0.53, 8.01], [10.63, 5.0, 0.16], [4.16, 10.33, 9.48], [4.01, 5.59, 6.49], [2.64, 10.16, 6.41], [5.3, 9.56, 6.32], [8.45, 8.39, 0.83], [7.33, 5.75, 5.76], [7.75, 8.51, 6.69], [2.16, 1.57, 9.16], [9.72, 6.41, 5.63], [6.02, 8.48, 8.97], [2.65, 8.27, 3.06], [1.83, 7.69, 5.67], [9.93, 1.33, 3.44], [7.91, 2.86, 7.04], [1.89, 3.46, 7.15], [6.73, 1.64, 2.46], [5.48, 3.96, 0.56], [7.88, 5.22, 0.26], [7.08, 4.52, 3.34], [8.28, 6.34, 8.41], [5.86, 3.82, 8.33], [5.92, 2.94, 5.38], [1.53, 4.87, 4.53], [10.52, 2.42, 5.91], [1.37, 5.74, 7.97], [0.83, 10.01, 10.28], [9.21, 9.08, 3.6], [4.61, 5.44, 2.88], [7.94, 2.36, 9.97], [8.84, 9.87, 9.28], [6.77, 0.14, 0.28], [9.47, 3.96, 4.4], [9.63, 5.89, 2.48], [9.99, 3.69, 8.33], [8.83, 3.03, 1.7], [3.38, 2.94, 2.48]], "Ti": [[6.17, 2.4, 7.09], [2.12, 4.24, 2.93], [2.9, 1.3, 2.93], [8.49, 5.58, 4.21], [6.05, 5.12, 1.74]]}}, "density": {"method": "The volume that VASP's r²SCAN+rVV10 gave after the learned potential's quench.", "known_error": "It was 4% from the measured density (root mean square) in 45 oxide glasses and dense films.", "g_per_cm3": 5.45}, "thermal_conductivity": {"method": "Calculated by the harmonic theory of Allen and Feldman, in r²SCAN+rVV10 without spin, by our plane-wave PAW DFT code. That relaxed the cell's atoms again at its volume, to 0.003 eV/Å, and found its force constants by perturbation theory, at 500 eV and Γ. They were interpolated to 4×4×4 wavevectors, with the long-ranged forces of the Born charges. A mode's diffusivity sums its couplings to the others by the heat flux, and we gave that sum's delta function a Gaussian's standard deviation of 1.3 meV, which is four spacings of the lower half of the modes. The modes have Bose–Einstein statistics, and the structure is frozen at every temperature. Anharmonicity, the long free paths of sound waves, any electrons' heat and a film's interfaces are left out.", "known_error": "It usually reads low, and it failed its check on films. For about 55 bulk oxide glasses at room temperature, it gave a median 0.8 of the measured value, and 0.65 to 1.1 for eight in ten. About a quarter of those were measured as diffusivities, which we multiplied by our own heat capacities. For 19 oxide and nitride films the median was 0.8 too, but that range was 0.5 to 1.6, and it predicted the changes between one laboratory's films no better than assuming none. In–Zn and In–Ga–Zn oxides read 0.45 to 0.75, and no oxide of Hf or Zr could be checked. Other temperatures are nearly unchecked, and the cold values can be much lower still, as Si₃N₄'s was at 100 K.", "at_300_k_w_per_m_k": 0.837, "along_x_y_and_z_at_300_k_w_per_m_k": [0.838, 0.813, 0.861], "by_temperature_w_per_m_k": {"100 K": 0.36, "150 K": 0.534, "200 K": 0.667, "250 K": 0.765, "300 K": 0.837, "400 K": 0.93, "500 K": 0.983, "600 K": 1.01}}, "dielectric_response": {"method": "Perturbation theory in r²SCAN+rVV10 by our DFT code, on a shifted 2×2×2 mesh, with the ions' part from the harmonic modes at Γ. One soft mode can dominate that part in a cell.", "known_error": "These weren't themselves checked against measurements. In 356 oxide cells both constants were a median 2% above those of a method in VASP, whose static constant erred by about 25% against measured oxides. That one was 1.6 to 1.8 times too high for five of nine films with much La or Zr, and only 0.4 to 0.6 of the four highest measured constants, those of Nb₂O₅, SrTa₂O₆, LaLuO₃ and a bismuth borate.", "electronic_dielectric_constant": 3.38, "static_dielectric_constant": 10.7, "mean_born_charges_e": {"Al": 2.8, "Lu": 3.52, "O": -2.05, "Ti": 4.07}}, "run_times": ["r²SCAN+rVV10 relaxation, perturbation theory with a field and Allen–Feldman sums in our DFT code (100 atoms): 588 s on 16 vCPUs (AMD EPYC)."]}